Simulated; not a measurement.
{"material": "amorphous Ti₀.₈Zn₀.₂O₁.₈ on monolayer WS₂", "family": "amorphous insulators on monolayer channels", "design": {"channel": "WS2", "host": "Ti", "guest": "Zn", "share": 0.2, "nitrogen": 0}, "what": "one periodic stack of amorphous Ti₀.₈Zn₀.₂O₁.₈ and monolayer WS₂, with two interfaces", "formula": "Ti36W12Zn9H8O85S24", "method": "A stack is periodic, with one perfect trigonal prismatic sheet of 12 formula units between the two faces of a film of the insulator. The film was melted and quenched alone by the learned potential PET-MAD, with every mass set to 25 u, and four hydrogens on each face, which extra anions balance (two H₂O in an oxide). Restraints kept it within 21 Å, the anions apart, and each hydrogen on an anion near its face. That potential, with D3's dispersion, laid the sheet on the film and set the stack's height. Then r²SCAN+rVV10 relaxed its atoms for up to about eight steps at Γ, and r²SCAN at one other k-point lined up the sheet and the film's middle by the potentials at their atoms. The insulator's edges are medians over 6 cells of the glass alone, which PET-MAD quenched and r²SCAN relaxed. They are from PBE0 with 1/ε∞ of exact exchange, in one snapshot of PET-MAD's zero-point and 300 K vibrations. The sheet is cut from the 2H crystal, as r²SCAN+rVV10 relaxes that. Its edges are the free sheet's in HSE06, each moved as spin–orbit coupling moves r²SCAN's. The code is our DFT code, but for the crystal, the spin–orbit shifts and the glass's ε∞, which are VASP's.", "check_against_measurements": {"summary": "This method failed its check, against 20 barriers for holes by photoemission on MoS₂ and WS₂ of one or more layers. A change of insulator was 1.31 eV off (root mean square), where 0.5 was allowed and predicting no change gives 1.28. The values were 1.0 eV off, and the worst, one each of TiO₂ and ZnO, 2.5 eV. Three changes of channel on silica were 0.95 eV off, against 0.57. Six conduction edges by internal photoemission were from 0.4 eV too low to 1.4 eV too high. These figures are from before hydrogen was tethered to the anions in the melt. The channel's gap, which the barrier for electrons subtracts, is unchecked, as are the density, the permittivity and the bonds.", "properties": {}}, "caveats": ["The barriers rest on the dipoles of the film's faces, which the potential and the assumed amount of hydrogen set, and the standard errors leave that out. The potential feels no long-range field, and nothing keeps a film unpolarised. So a stack's barriers are for the film's middle, between faces whose own can differ by 2 eV. An insulator that is grown on a sheet may meet it quite differently, and its screening of the sheet's gap isn't included.", "A stack has a gap if r²SCAN gives it over 0.3 eV at its one k-point. The others are averaged in, and the mean is unsound if they are the majority.", "By our own rule, a cell is partly crystallised if its cations' strongest Bragg peak is over half a perfect crystal's. Glassy ones have 0.15 to 0.4 of it, and some lie between.", "The hybrid's gaps of these glasses can miss those of real films by about 2 eV either way. Silica's is 9.9 eV against a measured 8.9 (Afanas'ev and Stesmans, 2000).", "The quick quench leaves defects in some films, such as molecules of water, or silicon with under four anions."], "this_stack": {"electron_barrier_ev": 0.661, "hole_barrier_ev": 1.915, "r2scan_gap_at_one_k_point_ev": 2.142}, "mean_of_all_stacks": {"electron_barrier_ev": 0.301, "hole_barrier_ev": 2.275, "percent_with_a_gap": 100.0}, "partly_crystallised": false, "strongest_bragg_peak_of_the_cations": 0.291, "closest_pair_across_without_hydrogen": {"atoms": "S–Zn", "angstrom": 2.6}, "hydrogens_on_no_anion": 0, "oxygens_with_two_or_more_hydrogens": 1, "quench_ps": 15.0, "structure_from_learned_potential": {"lattice_angstrom": [[10.97, 0.0, 0.0], [-5.485, 9.5, 0.0], [0.0, 0.0, 23.599]], "sites_fractional": [["W", 0.1585, 0.6498, 0.0488], ["S", 0.8251, 0.3161, 0.9815], ["S", 0.8258, 0.3168, 0.1141], ["W", 0.323, 0.9805, 0.0499], ["S", 0.9924, 0.6494, 0.9821], ["S", 0.9904, 0.6486, 0.1143], ["W", 0.1572, 0.1479, 0.0488], ["S", 0.8252, 0.815, 0.981], ["S", 0.8235, 0.8161, 0.1134], ["W", 0.3249, 0.4837, 0.0484], ["S", 0.9939, 0.1499, 0.9817], ["S", 0.9882, 0.1471, 0.113], ["W", 0.4911, 0.8158, 0.0476], ["S", 0.1584, 0.4841, 0.9825], ["S", 0.1569, 0.4811, 0.1142], ["W", 0.4927, 0.3165, 0.0485], ["S", 0.1591, 0.9828, 0.9827], ["S", 0.1564, 0.9823, 0.1158], ["W", 0.6578, 0.6489, 0.0473], ["S", 0.3244, 0.3162, 0.9832], ["S", 0.3255, 0.3167, 0.1141], ["W", 0.8243, 0.982, 0.0465], ["S", 0.4906, 0.6487, 0.9818], ["S", 0.4921, 0.6499, 0.114], ["W", 0.66, 0.1492, 0.0483], ["S", 0.3238, 0.8161, 0.9825], ["S", 0.3258, 0.8147, 0.1152], ["W", 0.8245, 0.4823, 0.0478], ["S", 0.4903, 0.1457, 0.9848], ["S", 0.4929, 0.1504, 0.115], ["W", 0.9917, 0.816, 0.0483], ["S", 0.6576, 0.4815, 0.9813], ["S", 0.6587, 0.4842, 0.1134], ["W", 0.991, 0.3153, 0.0477], ["S", 0.6575, 0.9826, 0.9805], ["S", 0.6591, 0.9818, 0.1136], ["O", 0.4171, 0.9054, 0.5102], ["Ti", 0.7855, 0.5621, 0.2864], ["Ti", 0.97, 0.1839, 0.4595], ["Zn", 0.4459, 0.8304, 0.5813], ["O", 0.9708, 0.6589, 0.2567], ["Ti", 0.3132, 0.4654, 0.3994], ["O", 0.4714, 0.2648, 0.8756], ["O", 0.7796, 0.6997, 0.6148], ["O", 0.1134, 0.9761, 0.5838], ["O", 0.0632, 0.318, 0.6446], ["Ti", 0.8535, 0.3622, 0.562], ["O", 0.9592, 0.0169, 0.7916], ["O", 0.969, 0.2745, 0.5331], ["O", 0.8577, 0.2458, 0.3992], ["O", 0.4928, 0.5282, 0.8521], ["O", 0.1743, 0.6792, 0.4691], ["O", 0.4331, 0.0796, 0.5935], ["O", 0.5942, 0.3722, 0.7742], ["Zn", 0.9117, 0.7982, 0.7737], ["O", 0.04, 0.8528, 0.3556], ["O", 0.6251, 0.9831, 0.6072], ["O", 0.0322, 0.5253, 0.5888], ["Ti", 0.3782, 0.7997, 0.4388], ["O", 0.3665, 0.4334, 0.4788], ["Ti", 0.5085, 0.0998, 0.5086], ["O", 0.888, 0.4434, 0.4887], ["Ti", 0.1952, 0.0609, 0.784], ["O", 0.7935, 0.035, 0.4585], ["O", 0.6538, 0.4433, 0.2367], ["Ti", 0.1037, 0.9074, 0.284], ["O", 0.8843, 0.8747, 0.6963], ["Ti", 0.0156, 0.9193, 0.5232], ["Ti", 0.1775, 0.5377, 0.6376], ["O", 0.4185, 0.2111, 0.5117], ["O", 0.6817, 0.6386, 0.4832], ["O", 0.7692, 0.8037, 0.407], ["Ti", 0.5354, 0.5144, 0.7742], ["O", 0.5004, 0.7244, 0.4965], ["O", 0.4651, 0.6575, 0.7605], ["O", 0.5516, 0.0889, 0.7048], ["O", 0.4216, 0.7332, 0.8679], ["Zn", 0.959, 0.6555, 0.6182], ["O", 0.6515, 0.4207, 0.4507], ["O", 0.8057, 0.5281, 0.6823], ["O", 0.9166, 0.0447, 0.6151], ["O", 0.3357, 0.719, 0.6468], ["Ti", 0.7982, 0.9555, 0.7419], ["O", 0.771, 0.9965, 0.3321], ["O", 0.7541, 0.4691, 0.3509], ["Ti", 0.7556, 0.8478, 0.6216], ["O", 0.1205, 0.3793, 0.434], ["O", 0.5631, 0.5538, 0.6907], ["Ti", 0.1104, 0.6244, 0.2825], ["O", 0.2344, 0.8313, 0.2712], ["Ti", 0.5667, 0.1735, 0.7691], ["O", 0.2404, 0.5875, 0.2457], ["O", 0.5561, 0.0427, 0.8217], ["Ti", 0.0967, 0.7498, 0.4212], ["O", 0.5079, 0.4977, 0.3894], ["O", 0.6477, 0.842, 0.6881], ["O", 0.1821, 0.1558, 0.8478], ["O", 0.0736, 0.5248, 0.7029], ["O", 0.3389, 0.6326, 0.3975], ["Zn", 0.0755, 0.9461, 0.664], ["O", 0.0638, 0.1212, 0.5057], ["Ti", 0.168, 0.0515, 0.3894], ["O", 0.8973, 0.6499, 0.4296], ["O", 0.601, 0.1039, 0.3258], ["Zn", 0.7531, 0.3385, 0.4188], ["Ti", 0.6097, 0.1272, 0.6292], ["Ti", 0.0541, 0.1929, 0.585], ["O", 0.3225, 0.2203, 0.4072], ["O", 0.8276, 0.1206, 0.7174], ["O", 0.9675, 0.6042, 0.7866], ["Ti", 0.1257, 0.7113, 0.7412], ["Ti", 0.1639, 0.4028, 0.2649], ["Ti", 0.4576, 0.3443, 0.4534], ["O", 0.9645, 0.7274, 0.5357], ["O", 0.0097, 0.413, 0.2884], ["O", 0.0735, 0.2983, 0.7536], ["Ti", 0.6481, 0.5027, 0.6358], ["O", 0.5434, 0.3049, 0.6471], ["Ti", 0.2158, 0.3053, 0.7028], ["Ti", 0.4663, 0.8139, 0.8054], ["O", 0.7904, 0.3174, 0.7582], ["Zn", 0.1119, 0.4974, 0.5035], ["O", 0.3097, 0.4873, 0.6691], ["O", 0.017, 0.0765, 0.3883], ["Ti", 0.4038, 0.241, 0.5936], ["O", 0.1738, 0.113, 0.7113], ["O", 0.8067, 0.2841, 0.6399], ["O", 0.2293, 0.071, 0.3115], ["O", 0.1822, 0.3812, 0.8657], ["O", 0.2638, 0.5262, 0.5593], ["O", 0.2422, 0.2415, 0.616], ["Zn", 0.0192, 0.4169, 0.3728], ["Zn", 0.3386, 0.3444, 0.8758], ["Ti", 0.0435, 0.2075, 0.8257], ["O", 0.1087, 0.871, 0.7814], ["O", 0.676, 0.2032, 0.5459], ["Ti", 0.4402, 0.5661, 0.543], ["Zn", 0.7202, 0.0551, 0.8515], ["Ti", 0.866, 0.9105, 0.3389], ["O", 0.3001, 0.7792, 0.7673], ["O", 0.1272, 0.2576, 0.2172], ["O", 0.7645, 0.4739, 0.5727], ["Ti", 0.792, 0.4954, 0.7571], ["O", 0.3774, 0.1139, 0.7858], ["O", 0.5849, 0.1358, 0.4378], ["Ti", 0.7025, 0.6002, 0.398], ["Ti", 0.4717, 0.6701, 0.6825], ["O", 0.2952, 0.8731, 0.3975], ["Ti", 0.6818, 0.0624, 0.3857], ["O", 0.0854, 0.6197, 0.3591], ["O", 0.6749, 0.8922, 0.8025], ["O", 0.0931, 0.7785, 0.6742], ["O", 0.5023, 0.4441, 0.5751], ["O", 0.2405, 0.3884, 0.3296], ["O", 0.7359, 0.6333, 0.7822], ["O", 0.1237, 0.9299, 0.4564], ["O", 0.9583, 0.9373, 0.2678], ["O", 0.7505, 0.6917, 0.3192], ["Ti", 0.919, 0.3078, 0.7058], ["O", 0.8145, 0.8761, 0.534], ["Ti", 0.6913, 0.8291, 0.473], ["O", 0.5485, 0.704, 0.6005], ["O", 0.9007, 0.1857, 0.8663], ["Ti", 0.8121, 0.5764, 0.5031], ["O", 0.5643, 0.8828, 0.4127], ["O", 0.3479, 0.3623, 0.756], ["H", 0.5659, 0.3623, 0.2474], ["H", 0.3235, 0.8819, 0.2909], ["H", 0.0792, 0.1605, 0.2297], ["H", 0.6406, 0.1024, 0.2895], ["H", 0.2012, 0.4757, 0.859], ["H", 0.4284, 0.1952, 0.8441], ["H", 0.4715, 0.2115, 0.9085], ["H", 0.471, 0.6038, 0.8606]]}, "structure_after_r2scan": {"lattice_angstrom": [[10.97, 0.0, 0.0], [-5.485, 9.5, 0.0], [0.0, 0.0, 23.599]], "sites_fractional": [["W", 0.1656, 0.626, 0.0511], ["S", 0.832, 0.292, 0.9838], ["S", 0.8332, 0.2924, 0.1172], ["W", 0.3306, 0.9575, 0.0519], ["S", 0.9994, 0.6257, 0.984], ["S", 0.9983, 0.6255, 0.1168], ["W", 0.1641, 0.1247, 0.0506], ["S", 0.8318, 0.7904, 0.983], ["S", 0.8309, 0.7914, 0.1166], ["W", 0.3316, 0.46, 0.051], ["S", 0.9996, 0.1251, 0.9832], ["S", 0.9954, 0.1217, 0.1158], ["W", 0.4979, 0.7923, 0.0505], ["S", 0.165, 0.4604, 0.9846], ["S", 0.1639, 0.4574, 0.1169], ["W", 0.4995, 0.2931, 0.0509], ["S", 0.1659, 0.9585, 0.9844], ["S", 0.1632, 0.9583, 0.1179], ["W", 0.6649, 0.6248, 0.05], ["S", 0.3314, 0.2939, 0.985], ["S", 0.3317, 0.2924, 0.1171], ["W", 0.8314, 0.9574, 0.049], ["S", 0.4978, 0.626, 0.9841], ["S", 0.4991, 0.626, 0.1171], ["W", 0.6668, 0.1255, 0.0508], ["S", 0.3308, 0.7928, 0.9846], ["S", 0.3322, 0.7914, 0.1182], ["W", 0.8322, 0.4586, 0.0502], ["S", 0.4979, 0.1228, 0.9864], ["S", 0.4999, 0.1263, 0.1176], ["W", 0.9982, 0.7919, 0.0504], ["S", 0.6655, 0.4584, 0.9835], ["S", 0.6667, 0.4595, 0.1165], ["W", 0.9983, 0.291, 0.0501], ["S", 0.6641, 0.9587, 0.983], ["S", 0.6665, 0.9582, 0.1165], ["O", 0.4107, 0.9088, 0.5103], ["Ti", 0.7452, 0.5587, 0.2781], ["Ti", 0.9672, 0.2047, 0.463], ["Zn", 0.4383, 0.8343, 0.582], ["O", 0.914, 0.5979, 0.2452], ["Ti", 0.3141, 0.4769, 0.3992], ["O", 0.4776, 0.2576, 0.8772], ["O", 0.7778, 0.7099, 0.6125], ["O", 0.0874, 0.9969, 0.5857], ["O", 0.0669, 0.3189, 0.6452], ["Ti", 0.8529, 0.3685, 0.5611], ["O", 0.9571, 0.0102, 0.7932], ["O", 0.9702, 0.2832, 0.5347], ["O", 0.8566, 0.2572, 0.4067], ["O", 0.4951, 0.5248, 0.8517], ["O", 0.1748, 0.6925, 0.4653], ["O", 0.4336, 0.0865, 0.5933], ["O", 0.601, 0.3802, 0.774], ["Zn", 0.9155, 0.8063, 0.7902], ["O", 0.0488, 0.8706, 0.3514], ["O", 0.6214, 0.9847, 0.6061], ["O", 0.0323, 0.5316, 0.5903], ["Ti", 0.3777, 0.8133, 0.4368], ["O", 0.3687, 0.448, 0.4793], ["Ti", 0.5053, 0.105, 0.5094], ["O", 0.9012, 0.46, 0.4898], ["Ti", 0.2044, 0.0641, 0.7822], ["O", 0.7943, 0.0402, 0.456], ["O", 0.5814, 0.4642, 0.238], ["Ti", 0.1218, 0.94, 0.2824], ["O", 0.8792, 0.8883, 0.6903], ["Ti", 0.0062, 0.9242, 0.5205], ["Ti", 0.1772, 0.5395, 0.6382], ["O", 0.4292, 0.2282, 0.5118], ["O", 0.6822, 0.6412, 0.4791], ["O", 0.7774, 0.8153, 0.4045], ["Ti", 0.5384, 0.517, 0.7732], ["O", 0.5054, 0.7344, 0.4971], ["O", 0.4646, 0.6581, 0.7617], ["O", 0.5563, 0.095, 0.7034], ["O", 0.4219, 0.734, 0.8687], ["Zn", 0.9613, 0.663, 0.6149], ["O", 0.6592, 0.425, 0.4462], ["O", 0.8108, 0.5394, 0.6809], ["O", 0.8952, 0.0579, 0.6122], ["O", 0.3314, 0.7228, 0.649], ["Ti", 0.7969, 0.9554, 0.7433], ["O", 0.7732, 0.007, 0.3309], ["O", 0.7272, 0.4693, 0.3427], ["Ti", 0.752, 0.8614, 0.624], ["O", 0.1224, 0.3915, 0.4345], ["O", 0.5674, 0.563, 0.6911], ["Ti", 0.0669, 0.6025, 0.2774], ["O", 0.1888, 0.813, 0.2576], ["Ti", 0.5769, 0.1819, 0.7681], ["O", 0.1996, 0.5724, 0.2416], ["O", 0.5635, 0.0508, 0.8206], ["Ti", 0.0976, 0.7625, 0.4163], ["O", 0.5108, 0.5124, 0.3896], ["O", 0.6421, 0.8489, 0.6902], ["O", 0.1878, 0.1548, 0.846], ["O", 0.073, 0.5249, 0.7037], ["O", 0.3375, 0.6435, 0.3976], ["Zn", 0.0704, 0.9441, 0.6654], ["O", 0.0603, 0.1298, 0.5038], ["Ti", 0.1742, 0.0682, 0.3897], ["O", 0.8969, 0.6571, 0.4246], ["O", 0.638, 0.1597, 0.3337], ["Zn", 0.7053, 0.3138, 0.3973], ["Ti", 0.612, 0.1329, 0.6285], ["Ti", 0.0532, 0.1844, 0.5848], ["O", 0.3255, 0.2377, 0.4106], ["O", 0.8275, 0.1229, 0.7223], ["O", 0.972, 0.6105, 0.7868], ["Ti", 0.1278, 0.7148, 0.7399], ["Ti", 0.1441, 0.3964, 0.2694], ["Ti", 0.4664, 0.3653, 0.4544], ["O", 0.9657, 0.7374, 0.5332], ["O", 0.9925, 0.401, 0.2982], ["O", 0.0773, 0.2981, 0.7538], ["Ti", 0.6571, 0.5209, 0.6344], ["O", 0.5533, 0.3166, 0.6454], ["Ti", 0.2187, 0.3072, 0.7013], ["Ti", 0.4666, 0.8131, 0.806], ["O", 0.7953, 0.3262, 0.7563], ["Zn", 0.1155, 0.5165, 0.5051], ["O", 0.3115, 0.4926, 0.6694], ["O", 0.022, 0.0877, 0.3833], ["Ti", 0.413, 0.2542, 0.5943], ["O", 0.172, 0.113, 0.711], ["O", 0.8093, 0.2865, 0.6395], ["O", 0.2482, 0.0974, 0.3124], ["O", 0.1903, 0.3772, 0.8659], ["O", 0.2648, 0.5404, 0.5593], ["O", 0.2497, 0.2498, 0.6179], ["Zn", 0.0082, 0.4378, 0.3826], ["Zn", 0.3458, 0.339, 0.8764], ["Ti", 0.0489, 0.2078, 0.8252], ["O", 0.1112, 0.873, 0.781], ["O", 0.6774, 0.2106, 0.5452], ["Ti", 0.4415, 0.5769, 0.5441], ["Zn", 0.7267, 0.0607, 0.8492], ["Ti", 0.8739, 0.9245, 0.3368], ["O", 0.3012, 0.782, 0.7671], ["O", 0.0924, 0.246, 0.2235], ["O", 0.7669, 0.4841, 0.5701], ["Ti", 0.7982, 0.5042, 0.7558], ["O", 0.386, 0.1196, 0.7831], ["O", 0.5725, 0.1234, 0.4385], ["Ti", 0.7076, 0.6116, 0.3942], ["Ti", 0.4686, 0.6746, 0.6835], ["O", 0.2949, 0.8856, 0.3943], ["Ti", 0.6912, 0.0637, 0.3883], ["O", 0.0728, 0.6295, 0.3551], ["O", 0.6748, 0.8913, 0.805], ["O", 0.0951, 0.7834, 0.6723], ["O", 0.5064, 0.457, 0.5748], ["O", 0.2507, 0.4027, 0.3282], ["O", 0.7419, 0.6424, 0.7823], ["O", 0.1196, 0.9395, 0.4537], ["O", 0.9724, 0.9622, 0.266], ["O", 0.758, 0.7098, 0.3159], ["Ti", 0.9226, 0.3096, 0.7049], ["O", 0.8166, 0.8829, 0.5301], ["Ti", 0.6912, 0.8329, 0.4699], ["O", 0.5439, 0.7112, 0.6024], ["O", 0.907, 0.1873, 0.8662], ["Ti", 0.8158, 0.5782, 0.4986], ["O", 0.5649, 0.8837, 0.4107], ["O", 0.3534, 0.364, 0.7539], ["H", 0.4924, 0.3977, 0.2554], ["H", 0.2877, 0.845, 0.2629], ["H", 0.0362, 0.1475, 0.2347], ["H", 0.6918, 0.1915, 0.2992], ["H", 0.2042, 0.4709, 0.8629], ["H", 0.4354, 0.1887, 0.8457], ["H", 0.4791, 0.2036, 0.9096], ["H", 0.4719, 0.5987, 0.8611]]}, "definitions": "The barrier for holes is the channel's valence edge less the insulator's, and that for electrons is the insulator's conduction edge less the channel's. By our own rule, the glass's valence edge passes over one filled level for every 20 anions, which in oxides usually puts it 0.2 to 0.7 eV under the highest, and with nitrogen can put it further. Its conduction edge passes over up to as many empty levels that are spread over fewer than ten atoms.", "run_times": ["r²SCAN and HSE06 on the channel in our DFT code, 2 runs (3 to 12 atoms): 22 to 28 s each on 16 vCPUs (AMD EPYC, Intel Xeon).", "melt, quench and vibrations of the glass with PET-MAD, 6 runs (112 atoms): 2,624 to 3,456 s each on 4 vCPUs (AMD EPYC).", "r²SCAN relaxation of the glass in our DFT code, 6 runs (112 atoms): 181 to 658 s each on 16 vCPUs (AMD EPYC, Intel Xeon).", "levels of the glass in our DFT code, once with HSE06 and twice with dielectric-dependent PBE0, 6 runs (112 atoms): 344 to 886 s each on 16 vCPUs (AMD EPYC, Intel Xeon).", "melt and quench of the film with PET-MAD, 16 runs (138 atoms): 922 to 3,727 s each on 4 vCPUs (AMD EPYC, Intel Xeon).", "relaxation of the sheet on the film with PET-MAD and D3, 16 runs (174 atoms): 472 to 1,337 s each on 4 vCPUs (AMD EPYC).", "r²SCAN+rVV10 relaxation of the stack in our DFT code, 15 runs (174 atoms): 68 to 162 s each on 16 vCPUs (AMD EPYC, Intel Xeon).", "r²SCAN+rVV10 relaxation of the stack in our DFT code, with no result as it stopped with an error, 2 runs: 133 to 184 s each on 16 vCPUs (AMD EPYC)."]}